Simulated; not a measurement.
{"formula": "Tl2CdCoF6", "space_group": "P2/m", "property": "relaxed structure and formation energy", "method": {"name": "r²SCAN+U (U = 2.3 eV on Co)", "program": "our DFT code", "known_error": "On oxides and halides with a U in our tests, it missed measured formation enthalpies by 0.03 eV per atom and volumes by 1% on average. Its competing phases and elements may have used any of our builds. Put on one zero, their energies agreed within 0.13 meV per atom in nine of ten, but about one magnetic run in fifty ended in another state."}, "notes": ["A learned potential took the relaxation's first steps, and DFT finished it. No distortion of lower symmetry was looked for, except any that an order of spins or orbitals brings, so the crystal may be unstable against one.", "The values with spin–orbit coupling rest on a further run, with no atom moved and the spins started along c. All the others leave it out. In our tests on six compounds, our DFT code and VASP differed by 0.01 eV per atom on average in the coupling's effect on the formation energy.", "The hull is built from a list of measured and predicted phases of these elements, in the same method. Most of those were relaxed by a learned potential and then loosely by DFT, which in a few left the potential's cell as it was.", "The energies of the metals with a U, and of O₂, F₂ and Cl₂, each have a shift that is fitted to measured formation enthalpies.", "In our tests on fluorides of Cr and Co, the method favoured the metal's higher valence by about 0.2 eV per metal atom, which bears on the energy above the hull.", "A label such as Tl1 counts that element's sites, in the structure's order.", "The formation energy is relative to hcp Tl, hcp Cd, Co's fitted energy and F₂'s fitted energy.", "Our list of phases has no other structure of this formula, so none was compared.", "Its gap is called direct or indirect in the zone of the magnetic cell, which is twice as large as the crystal's primitive cell and folds its bands.", "In our tests on five chlorides and bromides, the gap in r²SCAN with a U was up to 1.5 eV too narrow. We have tested no fluoride, whose gap may be several eV too narrow.", "With spin–orbit coupling a gap in r²SCAN+U is usually too narrow, so it needn't be nearer the real one than the gap without.", "r²SCAN+U can choose the wrong magnetic order, or give one to a crystal that really has none.", "With a U, an order of the d orbitals can distort a crystal far more than it really does."], "caution": "Some of these results are doubtful; see the notes after them.", "values": {"formation_energy_eV_per_atom": -2.237, "energy_above_hull_meV_per_atom": 4, "band_gap_eV": 2.99, "gap_is_direct": false, "least_direct_gap_eV": 3.06, "density_g_per_cm3": 7.39, "volume_Å3_per_atom": 15.59, "magnetic_order": "antiferromagnetic", "kind_of_order_is_decided_in_this_method": true, "net_moment_μB_per_formula_unit": 0.0, "formation_energy_with_spin_orbit_eV_per_atom": -2.196, "band_gap_with_spin_orbit_eV": 2.87, "dimensions_of_bonding": 3, "is_polar": false, "nearest_neighbours_Å": {"Co–F": 2.03, "Cd–F": 2.15, "Tl–F": 3.01}, "neighbours": {"Tl1 and Tl2": "12 F at 3.01 to 3.04 Å [TlF₁₂ cuboctahedron]", "Cd": "6 F (2 at 2.15 and 4 at 2.23 Å) [CdF₆ octahedron]", "Co": "6 F (4 at 2.03 and 2 at 2.15 Å) [CoF₆ octahedron]", "F1": "2 Cd at 2.15 Å (180° apart) and 4 Tl at 3.01 Å", "F2": "2 Co at 2.15 Å (180° apart) and 4 Tl at 3.01 Å", "F3": "1 Co at 2.03 Å, 1 Cd at 2.23 Å (Co–F–Cd 179°) and 4 Tl (1 at 3.01, 1 at 3.02 and 2 at 3.04 Å)"}, "shortest_distances_of_other_pairs_Å": {"Tl–Cd": 3.7, "Tl–Co": 3.7}, "lowest_mixture_of_other_formulas": [{"formula": "TlCdF3", "space_group": "Pbam", "share_of_atoms": 0.5, "formation_energy_eV_per_atom": -2.272, "structure_is_from": "the Materials Project"}, {"formula": "TlCoF3", "space_group": "Pm-3m", "share_of_atoms": 0.5, "formation_energy_eV_per_atom": -2.211, "structure_is_from": "the Materials Project"}], "energy_above_that_mixture_meV_per_atom": 4}, "structure": {"cell": {"a": 4.303, "b": 6.023, "c": 6.015, "beta": 90.07}, "sites": [["Tl", "1a", 0, 0, 0], ["Tl", "1f", 0, 0.5, 0.5], ["Cd", "1e", 0.5, 0.5, 0], ["Co", "1g", 0.5, 0, 0.5], ["F", "1b", 0, 0.5, 0], ["F", "1c", 0, 0, 0.5], ["F", "4o", 0.4961, 0.2384, 0.7376]], "relaxed_in": "r²SCAN+U (U = 2.3 eV on Co)", "before_relaxation": {"source": "a calculated one, made by putting other elements into a structure from the Materials Project or the Crystallography Open Database and relaxing it with the learned potential PET-OMat", "space_group": "P4/mmm", "cell": {"a": 6.135, "c": 4.363}, "sites": [["Tl", "2e", 0, 0.5, 0.5], ["Cd", "1a", 0, 0, 0], ["Co", "1c", 0.5, 0.5, 0], ["F", "1b", 0, 0, 0.5], ["F", "1d", 0.5, 0.5, 0.5], ["F", "4j", 0.263, 0.263, 0]]}}, "notes_on_the_results": {"notes": ["The crystal's structure is within 0.1 Å of space group P4/mmm.", "The crystal's relaxation began in space group P4/mmm with 10 atoms in the primitive cell, and didn't keep that symmetry.", "Through its 12 F, each Tl shares faces with 6 Tl, 4 Cd and 4 Co, and corners with 12 Tl. Through its 6 F, Cd shares faces with 8 Tl, and corners with 2 Cd (Cd–F–Cd 180°) and 4 Co. Through its 6 F, Co shares faces with 8 Tl, and corners with 4 Cd and 2 Co (Co–F–Co 180°).", "Occupations of the d shells' natural orbitals, out of 1 for each spin, with U = 2.3 eV on Co: Co, majority 1.00 × 3, 0.99 × 2 and minority 1.00 × 2, 0.09, 0.08, 0.03.", "The electrons with a U may settle in several states, and this is the lowest that a search found in this cell. The orbitals with a U have less symmetry than the starting structure, and the atoms were free to follow."]}, "run_times": {"relaxation_and_ground_state": ["Our DFT code, r²SCAN+U single point (10 atoms, 54 k-points, spin-polarised): 22 s on 4 vCPUs (Intel Xeon).", "Our DFT code, r²SCAN+U search for the lowest filling of the orbitals, 3 runs (spin-polarised, light settings): from 30 s (20 atoms, 8 k-points) to 2.5 min (10 atoms, 16 k-points) on 4 vCPUs (Intel Xeon), summing to 5.2 min.", "Our DFT code, r²SCAN+U single point, 21 runs: from 10 s (10 atoms, 54 k-points, light settings) to 30 s (20 atoms, 3×3×3 k-mesh, spin-polarised, light settings) on 4 vCPUs, summing to 7.2 min.", "Our DFT code, r²SCAN+U relaxation (10 atoms, 54 k-points, spin-polarised, 6 steps): 39 s on 4 vCPUs (Intel Xeon).", "Our DFT code, r²SCAN+U relaxation, 4 runs (spin-polarised): from 6 s (10 atoms, 54 k-points, 4 steps) to 30 s (10 atoms, 216 k-points, 2 steps) on 16 vCPUs (Intel Xeon), summing to 70 s.", "Our DFT code, r²SCAN+U single point with band energies, 4 runs (20 atoms, spin-polarised): from 8 s (3×3×3 k-mesh, bands at 12 k-points) to 46 s (108 k-points, bands at 21 k-points) on 16 vCPUs (Intel Xeon), summing to 1.9 min.", "Our DFT code, r²SCAN+U+SOC single point with band energies, 2 runs (20 atoms, 3×3×3 k-mesh): 50 s (bands at 12 k-points) and 95 s (with a search for the band edges over many further k-points) on 16 vCPUs (Intel Xeon).", "Together these used 2.3 vCPU-hours."]}}